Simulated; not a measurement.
{"formula": "Ba4Co3NbO12", "space_group": "P1", "property": "magnetic ordering temperature, exchange couplings and magnons", "method": {"name": "r²SCAN linear response, with a classical Monte Carlo", "program": "The DFT code and UppASD 6.0.2", "known_error": "On insulators it came within a fifth of the measured ordering temperature for 10 of 16 in our first test, but within a quarter for only 3 of 11 in a second, where it gave 0.5 to 5 times the measured one."}, "notes": ["These values belong to the calculated collinear order, which may well not be the real one, and another order would have others.", "The spins are turned slightly, with all the electrons free to relax, and the energy is mapped on E = −Σ J e·e over pairs of unit vectors, so a positive J favours parallel spins.", "The response is on a k-mesh of 72 points, with 412 empty bands and a smearing of 0.05 eV.", "The response leaves out the U with which the crystal was relaxed.", "The model leaves out anisotropy, which can hold a collinear order against a small gain.", "The Curie–Weiss temperature is much rougher than an ordering temperature, and can have the wrong sign where couplings compete.", "A coupling's neighbours are the number of such pairs that an atom of its first site has, on average.", "With the same couplings, quantum spins S would have mean-field and Curie–Weiss temperatures (S + 1)/S times as large as these classical ones.", "An element's sites are numbered as they come in the structure.", "The remaining notes are on the crystal's structure and ground state.", "In our tests on oxides, the gap in r²SCAN with a U missed measured ones by 0.5 eV on average, and was about as often too wide as too narrow.", "r²SCAN+U can choose the wrong magnetic order, or give one to a crystal that really has none.", "With a U, an order of the d orbitals can distort a crystal far more than it really does."], "caution": "Some of these results are doubtful; see the notes after them.", "structure": {"cell": {"a": 5.66, "b": 5.664, "c": 9.822, "alpha": 73.47, "beta": 89.92, "gamma": 60.08}, "sites": [["Ba", "1a", 0, 0, 0], ["Ba", "1a", 0.1548, 0.6912, 0.4669], ["Ba", "1a", 0.5828, 0.8343, 0.7511], ["Ba", "1a", 0.7429, 0.517, 0.2251], ["Co", "1a", 0.2805, 0.4366, 0.847], ["Co", "1a", 0.3731, 0.2558, 0.1128], ["Co", "1a", 0.461, 0.0816, 0.377], ["Nb", "1a", 0.8696, 0.261, 0.6086], ["O", "1a", 0.0349, 0.4954, 0.9772], ["O", "1a", 0.0762, 0.8477, 0.734], ["O", "1a", 0.0808, 0.3484, 0.7368], ["O", "1a", 0.1596, 0.1786, 0.4912], ["O", "1a", 0.2703, 0.0256, 0.2412], ["O", "1a", 0.2714, 0.4618, 0.2393], ["O", "1a", 0.4698, 0.4933, 0.9791], ["O", "1a", 0.472, 0.0557, 0.9826], ["O", "1a", 0.5708, 0.3488, 0.7377], ["O", "1a", 0.6618, 0.1775, 0.4924], ["O", "1a", 0.6634, 0.673, 0.4939], ["O", "1a", 0.7105, 0.0233, 0.2427]], "relaxed_in": "r²SCAN+U (U = 2.3 eV on Co)", "starting_structure": "a guess, made by putting other elements into another crystal's structure, and relaxing or resizing it with learned potentials"}, "values": {"neel_temperature_K": null, "mean_field_temperature_K": null, "curie_weiss_temperature_K": 14, "model_keeps_the_order": false, "magnon_bandwidth_meV": null, "mean_spins_with_what_they_induce_μB": {"Co2": 0.97, "Co1": 0.97}, "chief_couplings": [{"pair": "Co2–Co1", "distance_Å": 2.47, "neighbours": 1, "spins": "opposed", "J_meV": 4.56}, {"pair": "Co2–Co1", "distance_Å": 6.16, "neighbours": 1, "spins": "opposed", "J_meV": -0.16}, {"pair": "Co2–Co1", "distance_Å": 6.16, "neighbours": 1, "spins": "parallel", "J_meV": 0.15}, {"pair": "Co2–Co1", "distance_Å": 6.16, "neighbours": 1, "spins": "parallel", "J_meV": 0.01}, {"pair": "Co2–Co1", "distance_Å": 6.22, "neighbours": 1, "spins": "opposed", "J_meV": -0.3}, {"pair": "Co2–Co1", "distance_Å": 7.56, "neighbours": 1, "spins": "opposed", "J_meV": 0.84}, {"pair": "Co2–Co1", "distance_Å": 7.56, "neighbours": 2, "spins": "half opposed", "J_meV": 0.12}, {"pair": "Co2–Co2", "distance_Å": 5.66, "neighbours": 2, "spins": "opposed", "J_meV": -1.14}, {"pair": "Co2–Co2", "distance_Å": 5.66, "neighbours": 4, "spins": "half opposed", "J_meV": 0.03}, {"pair": "Co1–Co1", "distance_Å": 5.66, "neighbours": 2, "spins": "opposed", "J_meV": -0.78}, {"pair": "Co1–Co1", "distance_Å": 5.66, "neighbours": 2, "spins": "opposed", "J_meV": 0.19}, {"pair": "Co1–Co1", "distance_Å": 5.66, "neighbours": 2, "spins": "parallel", "J_meV": -0.08}]}, "ground_state": {"method": "r²SCAN+U", "program": "dft", "energy_above_hull_meV_per_atom": 0, "magnetic_order": "antiferromagnetic"}, "notes_on_the_results": {"notes": ["In this calculation it is an insulator. That is judged on a k-mesh, between whose points so narrow a gap may close. The moment on O8 (0.10 μB) counts as induced, and not as a spin.", "All of one atom's couplings add up to: Co2 −2.36, Co1 −3.63 meV. In such a sum each counts as positive where it favours this order. The model fades them out between 7 and 14 Å, and each sum is of the faded ones, though the chief couplings are given whole. In the model, parallel spins lie 3.2 meV per spin below this order, with the structure held.", "Cooled in UppASD, the model ends in a spiral or canted state, 4.6 meV per spin below this order. In that state the Co2–Co1 pairs at 2.47 Å that are opposed in this order have a mean cosine of +1.00, and the Co2–Co1 pairs at 7.56 Å that are opposed in this order have a mean cosine of +0.66.", "In a classical Monte Carlo (UppASD) the cooled state orders at 5.7 K, against 24 K in mean field. Since that state isn't the collinear order that was calculated, neither of its temperatures is given as a value. Couplings from small turns may not hold so far from the calculated order, so they suggest only that turning some spins would lower it.", "In our tests this response put near neighbours' couplings up to about 4 meV too far in favour of the order that it started from. With couplings as weak as these, that can decide whether the order is stable, and raise its temperature and its magnons' energies and speeds.", "The remaining notes are on the crystal's structure and ground state.", "The crystal's structure is within 0.1 Å of space group R3m.", "The crystal's relaxation began in space group R-3m with 20 atoms in the primitive cell, and didn't keep that symmetry."]}, "run_times": {"this_property": ["r²SCAN single point (40 atoms, 40 k-points, spin-polarised, light settings): 1.9 min on 16 vCPUs (AMD EPYC).", "r²SCAN single point with exchange couplings (40 atoms, 72 k-points, spin-polarised): 51 min on 32 vCPUs (AMD EPYC).", "UppASD, classical Heisenberg Monte Carlo temperature scan with the model's ground state (4 spins and 170 couplings per cell, supercells of some thousands of spins): 44 s on 16 vCPUs (AMD EPYC).", "Together these used 28 vCPU-hours."]}}